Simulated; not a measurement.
{"formula": "C28H24N2O4S2", "space_group": "P-1", "property": "relaxed structure and formation energy", "method": {"name": "r²SCAN+rVV10", "program": "dft", "known_error": "On molecular and organic crystals with hydrogen in our tests, none with a Hubbard U, it put 14 formation energies 0.1 eV per atom below their measured enthalpies, and made volumes 5% too small, on average. Its competing phases and elements may have used any of our builds. Put on one zero, their energies agreed within 0.13 meV per atom in nine of ten, but about one magnetic run in fifty ended in another state."}, "notes": ["The hull is built from a list of measured and predicted phases of these elements, in the same method. Most of those were relaxed by a learned potential and then loosely by DFT, which in a few left the potential's cell as it was.", "The formation energy leaves out zero-point energy, which matters with so much hydrogen, and in our tests those of compounds rich in N–H bonds lay 0.06 to 0.19 eV per atom below their measured enthalpies.", "The cohesive energy is relative to free atoms, and not to free molecules.", "An organic compound can lie far above the hull and still keep, since its bonds change only over high barriers.", "The groups are judged by their atoms' distances, and leave out bonds to metals.", "A label such as C1 counts that element's sites, in the structure's order.", "The formation energy is relative to graphite, H₂ molecules, O₂ molecules, N₂ molecules and orthorhombic S₈.", "Our list of phases has no other structure of this formula, so none was compared.", "In a crystal of molecules, the gap in r²SCAN+rVV10 was typically 35 to 45% narrower than by G₀W₀ in our tests."], "values": {"formation_energy_eV_per_atom": -0.091, "energy_above_hull_meV_per_atom": 235, "cohesive_energy_eV_per_atom": 5.08, "band_gap_eV": 2.82, "gap_is_direct": true, "least_direct_gap_eV": 2.82, "density_g_per_cm3": 1.45, "volume_Å3_per_atom": 9.87, "magnetic_order": "none", "covalent_groups_of_non_metals_per_formula_unit": {"C28H24N2O4S2": 1}, "dimensions_of_bonding": 0, "is_polar": false, "nearest_neighbours_Å": {"H–N": 1.02, "C–H": 1.08, "C–C": 1.21, "O–S": 1.43}, "neighbours": {"C1": "2 C at 1.21 and 1.41 Å (177° apart)", "C2 and C10": "3 C at 1.40 to 1.50 Å", "C3, C5, C6, C8, C9, C11, C12 and C14": "1 H at 1.08 to 1.09 Å and 2 C at 1.38 to 1.40 Å (C–C–C 119 to 121°)", "C4": "2 C at 1.39 and 1.41 Å and 1 N at 1.41 Å", "C7": "3 H at 1.09 Å and 1 C at 1.50 Å", "C13": "2 C at 1.39 Å (121° apart) and 1 S at 1.75 Å", "H1, H2, H3, H4, H5, H6, H8, H9, H10, H11 and H12": "1 C at 1.08 to 1.09 Å", "H7": "1 N at 1.02 Å, facing 1 O at 2.07 Å (N–H···O 154°)", "O1 and O2": "1 S at 1.43 to 1.44 Å", "N": "1 H at 1.02 Å, 1 C at 1.41 Å and 1 S at 1.66 Å (C–N–S 122°)", "S": "2 O at 1.43 and 1.44 Å (121° apart), 1 N at 1.66 Å and 1 C at 1.75 Å"}, "lowest_mixture_of_other_formulas": [{"formula": "C", "share_of_atoms": 0.433}, {"formula": "H2O", "space_group": "R-3", "share_of_atoms": 0.2, "formation_energy_eV_per_atom": -1.067, "structure_is_from": "the Materials Project"}, {"formula": "CH4", "space_group": "I-43m", "share_of_atoms": 0.167, "formation_energy_eV_per_atom": -0.258, "structure_is_from": "the Materials Project"}, {"formula": "(NH4)2S", "space_group": "Fm-3m", "share_of_atoms": 0.138, "formation_energy_eV_per_atom": -0.377, "structure_is_from": "OQMD"}, {"formula": "(NH4)2S5", "space_group": "P2_1/c", "share_of_atoms": 0.062, "formation_energy_eV_per_atom": -0.3, "structure_is_from": "the Materials Project"}], "energy_above_that_mixture_meV_per_atom": 235}, "structure": {"cell": {"a": 7.917, "b": 8.645, "c": 9.167, "alpha": 80.44, "beta": 85.74, "gamma": 73.26}, "sites": [["C", "2i", 0.0133, 0.427, 0.0197], ["C", "2i", 0.0441, 0.2589, 0.0722], ["C", "2i", 0.0639, 0.9719, 0.8211], ["C", "2i", 0.0978, 0.8085, 0.8841], ["C", "2i", 0.1085, 0.9306, 0.1962], ["C", "2i", 0.2174, 0.1565, 0.0856], ["C", "2i", 0.1944, 0.2128, 0.4612], ["C", "2i", 0.2153, 0.4947, 0.4801], ["C", "2i", 0.249, 0.9943, 0.1474], ["C", "2i", 0.2528, 0.3286, 0.5367], ["C", "2i", 0.2688, 0.602, 0.5513], ["C", "2i", 0.3481, 0.2708, 0.6668], ["C", "2i", 0.3614, 0.5412, 0.6811], ["C", "2i", 0.4015, 0.3757, 0.7397], ["H", "2i", 0.1332, 0.8025, 0.2428], ["H", "2i", 0.096, 0.165, 0.5296], ["H", "2i", 0.1736, 0.0225, 0.7902], ["H", "2i", 0.1369, 0.272, 0.3549], ["H", "2i", 0.1442, 0.5395, 0.3779], ["H", "2i", 0.242, 0.7306, 0.5065], ["H", "2i", 0.2832, 0.6087, 0.9899], ["H", "2i", 0.3251, 0.2092, 0.0516], ["H", "2i", 0.3055, 0.1081, 0.4432], ["H", "2i", 0.3833, 0.9178, 0.1576], ["H", "2i", 0.3823, 0.1409, 0.7086], ["H", "2i", 0.4752, 0.332, 0.8405], ["O", "2i", 0.4151, 0.8243, 0.685], ["O", "2i", 0.4167, 0.4183, 0.144], ["N", "2i", 0.2725, 0.7117, 0.9139], ["S", "2i", 0.4237, 0.6726, 0.7796]], "relaxed_in": "r²SCAN+rVV10", "before_relaxation": {"source": "a measured one from the Crystallography Open Database", "space_group": "P-1", "cell": {"a": 8.136, "b": 8.641, "c": 9.685, "alpha": 81.1, "beta": 87.35, "gamma": 72.7}, "sites": [["C", "2i", 0.01, 0.4299, 0.0229], ["C", "2i", 0.0394, 0.2613, 0.0796], ["C", "2i", 0.0625, 0.9678, 0.8272], ["C", "2i", 0.0968, 0.8052, 0.8843], ["C", "2i", 0.1049, 0.9352, 0.1956], ["C", "2i", 0.2075, 0.1574, 0.0998], ["C", "2i", 0.2103, 0.2127, 0.4625], ["C", "2i", 0.2309, 0.4915, 0.4888], ["C", "2i", 0.2389, 0.9974, 0.1582], ["C", "2i", 0.2591, 0.329, 0.5421], ["C", "2i", 0.2778, 0.5988, 0.5615], ["C", "2i", 0.335, 0.2733, 0.6718], ["C", "2i", 0.3522, 0.5398, 0.6909], ["C", "2i", 0.3812, 0.3768, 0.7466], ["H", "2i", 0.123, 0.823, 0.229], ["H", "2i", 0.139, 0.154, 0.519], ["H", "2i", 0.145, 0.01, 0.804], ["H", "2i", 0.157, 0.278, 0.386], ["H", "2i", 0.184, 0.537, 0.396], ["H", "2i", 0.261, 0.707, 0.528], ["H", "2i", 0.287, 0.638, 0.973], ["H", "2i", 0.29, 0.198, 0.073], ["H", "2i", 0.307, 0.138, 0.419], ["H", "2i", 0.356, 0.932, 0.18], ["H", "2i", 0.36, 0.159, 0.706], ["H", "2i", 0.441, 0.329, 0.843], ["O", "2i", 0.4049, 0.8186, 0.7022], ["O", "2i", 0.4295, 0.4233, 0.1391], ["N", "2i", 0.2702, 0.7072, 0.9132], ["S", "2i", 0.4134, 0.6683, 0.7896]]}}, "measured": ["Measured at 297 K: a = 8.136 Å, b = 8.641 Å, c = 9.685 Å, α = 81.10°, β = 87.35° and γ = 72.70° (Davis et al., Acta Crystallographica C, 1993; COD 2001177). The relaxed volume is 7.8% smaller. In the measured cell, the relaxed fractional coordinates put every atom but H within 0.19 Å of its measured place, and every H within 0.38 Å. A measured place of H is often rough, above all where it was found with X-rays, which hardly see H and put it too near the atom that it is bonded to."], "notes_on_the_results": {"notes": ["DFT reaches this structure both by itself and after a learned potential has taken the relaxation's first steps. No distortion of lower symmetry was looked for, except any that an order of spins or orbitals brings, so the crystal may be unstable against one.", "Its volume ends 8% smaller than in the measured structure from which it began. The calculation leaves out thermal and zero-point expansion.", "The strongest bonds, judged by their lengths, form separate C₂₈H₂₄O₄N₂S₂ groups, and the shortest contact between those is H–O at 2.07 Å. Between atoms other than H it is O–N at 3.02 Å.", "No moments survive from a start with parallel spins.", "The band gap is direct, at the zone-boundary point k = (0.5, 0.5, 0.5). The valence bands are as high at the zone-boundary point k = (0, 0.5, 0), to within 0.01 eV. Here k is in the reciprocal axes of the conventional cell."]}, "run_times": {"relaxation_and_ground_state": ["The learned potential PET-MAD, first guess at the structure, which DFT may not use (60 atoms): 45 s on 4 vCPUs (AMD EPYC).", "r²SCAN+rVV10 single point, 2 runs (60 atoms, 18 k-points, spin-polarised): 14 to 20 s each on 16 vCPUs (AMD EPYC).", "r²SCAN+rVV10 relaxation, 5 runs (60 atoms): from 9 s (12 k-points, 2 steps) to 48 s (18 k-points, 15 steps) on 16 vCPUs (AMD EPYC), summing to 2.0 min.", "r²SCAN+rVV10 single point with band energies, 2 runs (60 atoms, 18 k-points): 18 s (bands at 48 k-points) and 19 s (bands at 53 k-points) on 16 vCPUs (AMD EPYC).", "Together these used 54 vCPU-minutes."]}}